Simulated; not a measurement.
{"formula": "TmAs", "space_group": "Fm-3m", "property": "relaxed structure and ground state", "method": {"name": "r²SCAN", "program": "our DFT code", "in_general": "The crystal is relaxed with density functional theory in our DFT code, a plane-wave PAW code, using r²SCAN, a meta-GGA functional, with spin. DFT starts from a learned potential's guess (PET-MAD or PET-OMat) where that lies near the starting structure, and from the starting structure too where the guess goes far. A few collinear magnetic orders are tried wherever a moment survives, and the relaxation keeps the starting symmetry unless such an order lowers it. All this is at 0 K, for perfectly ordered crystals, without zero-point energy, spin–orbit coupling, a Hubbard U or long-range dispersion forces.", "caveats": ["Holding 4f in the core leaves false steps in formation energy. Beyond La's own error against measurement, our sesquioxides in plain r²SCAN are bound too weakly by 0.4 eV for each Pr, 0.25 for Nd and 0.1 for Sm, and too strongly by up to 0.1 for Tb to Er and 0.2 for Tm.", "The steps are smaller in alloys. The energy above competing phases mostly cancels these steps. A frozen 4f shell overstates the lanthanides' contraction. In our r²SCAN tests against measured cells, insulators' volumes were typically 2% too large with Pr or Nd and 1 to 2% too small with Dy to Tm, against 0.5% too large with Y, La or Lu.", "Our PAW files hold the 4f electrons of Tm in the core, as those of a trivalent ion, so its 4f moments and levels are left out unless a method treats that shell by name."]}, "notes": ["Tm is calculated as trivalent, with its 4f electrons held in the core, so their moment and levels are left out. Its PAW file is pslibrary's, regenerated by Quantum ESPRESSO 7.5's atomic code with an added f projector that was set by agreement with VASP.", "Holding 4f in the core leaves false steps in formation energy. Beyond La's own error against measurement, our sesquioxides in plain r²SCAN are bound too weakly by 0.4 eV for each Pr, 0.25 for Nd and 0.1 for Sm, and too strongly by up to 0.1 for Tb to Er and 0.2 for Tm. Gd's and Lu's, with 4f in the valence, are 0.15 and 0.2 too weak on that scale. The steps are smaller in alloys. The energy above competing phases mostly cancels these steps. A frozen 4f shell overstates the lanthanides' contraction. In our r²SCAN tests against measured cells, insulators' volumes were typically 2% too large with Pr or Nd and 1 to 2% too small with Dy to Tm, against 0.5% too large with Y, La or Lu."], "values": {"volume_Å3_per_atom": 23.34, "density_g_per_cm3": 8.67, "band_gap_eV": 0.0, "magnetic_order_without_4f_moments": "none"}, "structure": {"cell": {"a": 5.716}, "sites": [["Tm", "4a", 0, 0, 0], ["As", "4b", 0.5, 0.5, 0.5]], "relaxed_in": "r²SCAN", "starting_structure": "a measured one from the Crystallography Open Database", "before_relaxation": {"space_group": "Fm-3m", "cell": {"a": 5.711}, "sites": [["Tm", "4a", 0, 0, 0], ["As", "4b", 0.5, 0.5, 0.5]]}}, "measured": ["Measured at an unlisted temperature: a = 5.711 Å (Wyckoff, Crystal Structures, volume 1, 1963; COD 9008750). The relaxed volume is 0.3% larger."], "notes_on_the_results": {"notes": ["Relaxed TmAs: space group Fm-3m, 2 atoms in the primitive cell, 23.34 Å³ per atom, 8.67 g/cm³", "Neighbours: Tm has 6 As at 2.86 Å [TmAs₆ octahedron]. As has 6 Tm at 2.86 Å.", "Formation energy: −1.789 eV per atom, from hcp Tm (space group P6_3/mmc) and black As (space group Cmce, not its usual form).", "Magnetism: no moments. No lower state came from starting with parallel spins. Tm's 4f moment is left out, since its 4f electrons are held in the core.", "Band gap (r²SCAN): none, so it is a metal. Its electrons could fill whole bands, but these overlap the next by at least 0.72 eV. The density of states at the Fermi level, averaged over about 0.1 eV, is 0.08 per eV per atom."]}, "run_times": {"this_calculation": ["Our DFT code, r²SCAN single point, 4 runs (2 atoms): from 2 s (6×6×6 k-mesh, spin-polarised) to 6 s (11×11×11 k-mesh, spin-polarised, light settings) on 4 vCPUs, summing to 12 s.", "Our DFT code, r²SCAN relaxation, 2 runs (2 atoms, 4 steps): 5 s (2,000 k-points) and 17 s (17×17×17 k-mesh) on 4 vCPUs.", "Our DFT code, r²SCAN single point with band energies (2 atoms, 1,024 k-points, bands at 145 k-points): 6 s on 4 vCPUs (Intel Xeon).", "Together these used 2.7 vCPU-minutes."]}}